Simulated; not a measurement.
{"formula": "Ac2N2Te", "space_group": "C2/c", "property": "band gap", "method": {"name": "HSE06, without phonons or spin–orbit coupling, but for the values that name the coupling", "program": "dft", "known_error": "In our tests on 150 semiconductors to which it gave 1 to 4 eV, HSE06 missed the measured gap by 0.3 eV on average, and was up to about 1 eV too narrow in ionic ones."}, "notes": ["HSE06's band edges were sought on its k-mesh, at points where the ground state's bands lie at or near their edges, and where its own levels pointed to a narrower gap. So a place that symmetry doesn't fix is usually taken from those bands, and is only rough.", "The change that spin–orbit coupling makes to the gap is from HSE06 made self-consistent with it.", "Coordinates of k are in the reciprocal axes of the conventional cell."], "values": {"band_gap_eV": 1.33, "gap_type": "indirect", "valence_top_at": "near k = (1, 0.44, 0)", "conduction_bottom_at": "zone-boundary point k = (1, 0, 0)", "least_direct_gap_eV": 1.71, "least_direct_gap_at": "zone-boundary point k = (0.5, 0.5, −0.5)", "band_gap_with_spin_orbit_eV": 1.34, "least_direct_gap_with_spin_orbit_eV": 1.71}, "structure": {"cell": {"a": 15.382, "b": 4.5, "c": 7.091, "beta": 100.01}, "sites": [["Ac", "8f", 0.1537, 0.2186, 0.1521], ["N", "8f", 0.2256, 0.369, 0.5294], ["Te", "4e", 0, 0.7216, 0.25]], "relaxed_in": "r²SCAN", "starting_structure": "a calculated one from the Open Quantum Materials Database"}, "ground_state": {"method": "r²SCAN", "program": "dft", "energy_above_hull_meV_per_atom": 42, "band_gap_eV": 0.93, "band_gap_with_spin_orbit_eV": 0.94, "magnetic_order": "none"}, "run_times": {"this_property": ["HSE06 single point with band energies (10 atoms, 72 k-points, bands at 4 k-points): 41 s on 32 vCPUs (Intel Xeon).", "HSE06 single point with band energies (10 atoms, 16 k-points, bands at 1 k-point): 18 s on 16 vCPUs (Intel Xeon).", "HSE06+SOC single point with band energies (10 atoms, 16 k-points, bands at 1 k-point): 6.5 min on 32 vCPUs (Intel Xeon).", "Together these used 3.9 vCPU-hours."]}}